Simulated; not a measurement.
{"formula": "Ca2Au4InGa3", "space_group": "P-4m2", "property": "Mössbauer parameters", "of": {"nucleus": "197Au"}, "method": {"name": "r²SCAN", "program": "dft", "known_error": "Those of linear gold(I) were 11 to 38% too small, and those of square-planar gold(III) up to 1.9 mm/s off, most of all where the measured one is near zero."}, "notes": ["Spin–orbit coupling is left out, which can move the gradients at and beside Au and In. In our tests it moved some heavy elements' by next to nothing, and Bi's in Bi₂Se₃ by over half.", "The line was fitted to shifts from −1.47 to +2.45 mm/s, so one outside that range may be further off."], "caution": "Some of these results are doubtful; see the notes after them.", "values": {"sites": {"Au1": {"isomer_shift_mm_per_s": null, "quadrupole_splitting_mm_per_s": 0.52, "Vzz_1e21_V_per_m2": 4.93, "asymmetry": 0, "Vzz_axis": "along c"}, "Au2": {"isomer_shift_mm_per_s": null, "quadrupole_splitting_mm_per_s": 0.53, "Vzz_1e21_V_per_m2": 5.03, "asymmetry": 0, "Vzz_axis": "along c"}, "Au3": {"isomer_shift_mm_per_s": null, "quadrupole_splitting_mm_per_s": -0.69, "Vzz_1e21_V_per_m2": -6.53, "asymmetry": 0.11, "Vzz_axis": "along c (towards a neighbouring Ga)"}}}, "structure": {"cell": {"a": 4.383, "c": 10.978}, "sites": [["Ca", "2g", 0, 0.5, 0.2401], ["Au", "1a", 0, 0, 0], ["Au", "1b", 0.5, 0.5, 0], ["Au", "2g", 0, 0.5, 0.6481], ["In", "1c", 0.5, 0.5, 0.5], ["Ga", "1d", 0, 0, 0.5], ["Ga", "2g", 0, 0.5, 0.8747]], "relaxed_in": "r²SCAN", "starting_structure": "a calculated one from the Alexandria database"}, "ground_state": {"method": "r²SCAN", "program": "dft", "energy_above_hull_meV_per_atom": 8, "magnetic_order": "none"}, "notes_on_the_results": {"notes": ["The parameters are for atoms at rest. Velocities are for the γ ray of 77.3 keV. The splitting has the sign of eQVzz, for the ground level's tabulated quadrupole moment Q of +547 mb (Stone, IAEA, INDC(NDS)-0833, 2021). A site's number counts its element's sites in the structure's order.", "At Au1 the isomer shift comes out as +3.50 mm/s.", "At Au1, a coarser mesh of k-points changes the quadrupole splitting by 0.03 mm/s.", "At Au2 the isomer shift comes out as +3.50 mm/s.", "At Au3 the isomer shift comes out as +4.50 mm/s.", "By Löwdin's projections in the DFT code, Au1's d orbitals hold 9.61 electrons, and dxy + dx²−y² − (dxz + dyz)/2 − dz² is 0.00, with z along the axis of Vzz; Au2's d orbitals hold 9.61 electrons, and dxy + dx²−y² − (dxz + dyz)/2 − dz² is 0.00, with z along the axis of Vzz; Au3's d orbitals hold 9.60 electrons, and dxy + dx²−y² − (dxz + dyz)/2 − dz² is +0.02, with z along the axis of Vzz. These counts move charge from anions to cations, so they compare only between sites with like neighbours, and to about 0.03 electron. A positive imbalance makes Vzz more positive, but uneven p orbitals, which aren't counted, often outweigh it.", "The isomer shift is against a source in Pt, from the density at the nucleus by a straight line that is fitted to the measured shifts of 12 sites. It misses those by nearly a fifth of their range, so the shift isn't given as a value."]}, "run_times": {"this_property": ["r²SCAN single point with electric field gradients (10 atoms, 1,960 k-points): 3.6 min on 4 vCPUs (Intel Xeon).", "r²SCAN single point with electric field gradients on a coarser k-mesh as a check (10 atoms, 864 k-points): 70 s on 4 vCPUs (Intel Xeon).", "r²SCAN single point (10 atoms, 384 k-points): 41 s on 4 vCPUs (AMD EPYC).", "Together these used 22 vCPU-minutes."]}}